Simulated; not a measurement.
{"formula": "YCu2F8", "space_group": "I422", "property": "magnetic moments under pressure", "method": {"name": "r²SCAN, from cells of slightly less and more volume with the shape and atoms relaxed, at 0 K", "program": "dft", "known_error": "In our tests of r²SCAN on three strongly magnetic metals, the net moment's fall with pressure was within 12% of the measured one in two of them, but three times too small in YFe₂, and in 29 crystals whose d ln m/d ln V was 1 or more, another meta-GGA found no magnetic order in half, and typically differed by a factor of two in the rest."}, "notes": ["The remaining notes are on the crystal's structure and ground state.", "Without a U, r²SCAN can turn an insulating oxide or halide with moments into a metal.", "r²SCAN can give a metal moments that are too large, or that the real one lacks, and can choose the wrong order."], "caution": "Some of these results are doubtful; see the notes after them.", "structure": {"cell": {"a": 5.345, "c": 10.095}, "sites": [["Y", "2a", 0, 0, 0], ["Cu", "4d", 0, 0.5, 0.25], ["F", "16k", 0.1596, 0.3146, 0.8749]], "relaxed_in": "r²SCAN", "starting_structure": "a calculated one from the Alexandria database"}, "values": {"log_moment_slope_with_log_volume": 0.01, "hydrostatic_bulk_modulus_GPa": 44.5}, "ground_state": {"method": "r²SCAN", "program": "dft", "energy_above_hull_meV_per_atom": 93, "magnetic_order": "ferromagnetic", "kind_of_order_is_decided_in_this_method": false}, "notes_on_the_results": {"notes": ["With 2% less and more volume (steps of 0.02 in ln V), and the shape and atoms relaxed, in the same magnetic order, the pressure changes by +0.96 and −0.83 GPa, which is a bulk modulus of 44.5 GPa. Each 1% of volume changes a by 0.46% and c by 0.08%.", "The integral of the spin density's size, which is 0.10 μB per atom, changes by −0.03% when squeezed and by +0.02% when stretched, so d ln m/d ln V is 0.01. The net moment doesn't change.", "Its elastic constants didn't settle whether the structure is mechanically stable, and these results are for it with its symmetry kept.", "The remaining notes are on the crystal's structure and ground state.", "The magnetic order is undecided, since the lowest states are too close to rank with confidence.", "The ground state's Fermi level lies about 0.3 eV above a gap of about 0.4 eV, with 1 electron between them for every 11 atoms, and about 0.2 eV below a gap of about 0.9 eV, with 1 hole between them for every 11 atoms."]}, "run_times": {"this_property": ["r²SCAN relaxation in a fixed cell, 5 runs (11 atoms, 600 k-points, spin-polarised): from 13 s (1 step) to 43 s (4 steps) on 16 vCPUs (Intel Xeon), summing to 2.5 min."]}}